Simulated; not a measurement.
{"formula": "Ti2Co2Pt2ZnAl", "space_group": "P-4m2", "property": "Bader charges", "method": {"name": "r²SCAN, with Bader's analysis of the density", "program": "our DFT code", "known_error": "In our tests on over 100 crystals, our DFT code's and VASP's mean charges of an element differed by 0.01 e in the median, and by about 0.3 e at most, in perchlorates, where our DFT code's match a calculation with all the electrons."}, "notes": ["A Bader charge is not an oxidation state: in a salt it's usually smaller, and in an alloy it also counts how the atoms share the space.", "Our own script averages the atoms' charges, and gives any maximum of the density on a bond between two like atoms of a non-metal or metalloid to those atoms.", "Electrons between the atoms, as in an electride, count as an atom's unless the density has a maximum there.", "The values leave out spin–orbit coupling.", "The remaining notes are on the crystal's structure and ground state.", "r²SCAN can give a metal moments that are too large, or that the real one lacks, and can choose the wrong order."], "structure": {"cell": {"a": 4.277, "c": 6.055}, "sites": [["Ti", "1a", 0, 0, 0], ["Ti", "1c", 0.5, 0.5, 0.5], ["Co", "2g", 0, 0.5, 0.2491], ["Pt", "2g", 0, 0.5, 0.7441], ["Zn", "1b", 0.5, 0.5, 0], ["Al", "1d", 0, 0, 0.5]], "relaxed_in": "r²SCAN", "starting_structure": "a calculated one from the Open Quantum Materials Database"}, "values": {"mean_charges_e": {"Ti": 1.51, "Co": -0.38, "Pt": -2.22, "Zn": 0.26, "Al": 1.9}, "mean_basin_volumes_Å3": {"Ti": 9.1, "Co": 13.9, "Pt": 23.6, "Zn": 11.6, "Al": 5.9}}, "ground_state": {"method": "r²SCAN", "program": "our DFT code", "energy_above_hull_meV_per_atom": 0, "magnetic_order": "antiferromagnetic"}, "run_times": {"this_property": ["Our DFT code, r²SCAN single point with Bader charges (8 atoms, 768 k-points, spin-polarised): 51 s on 16 vCPUs (AMD EPYC)."]}}